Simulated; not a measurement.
{"material": "amorphous Sn₃₉Al₃₁Ga₃₀ oxide", "family": "amorphous oxide semiconductors", "design": {"base": "Sn", "second": "Ga", "second_percent": 30, "third": "Al", "third_percent": 31, "fourth": null, "fourth_percent": 0}, "nominal_atomic_percent": {"Al": 11.5, "Ga": 11.13, "O": 62.89, "Sn": 14.47}, "method": "One cell of this glass, which learned potentials quenched from the melt and DFT then relaxed. One cell's values scatter about the glass's. Springs kept the hot anions from pairing. So fast a quench leaves more disorder than a real glass has, and the composition may really crystallise or unmix. VASP then calculated the cells in r²SCAN+rVV10 at one k-point, without spin. A cell counts as relaxed if no force is over 0.15 eV/Å. A learned potential proposes how the ions follow a strain or a field, and directions in which it slides are pinned. That can leave one cell's modulus a fifth too high. The moduli are Voigt's averages, an upper bound. Neighbours are counted within 1.32 times the cation's usual distance to its three nearest anions, and their means are over the cations. The mean bond length averages each kind of bond's median. The formation energy is from the elements' crystals and molecules, whose runs had their own cutoff and k-meshes, with no correction. The electrons' responses are plain r²SCAN's. The spectrum is of independent electrons on a finer mesh, with the empty bands raised by HSE06's shift. Tauc's line is fitted where α is 30,000 to 200,000 per cm, and no gap is given where it ends well below the cells' lowest transitions. The index is at 633 nm, from ε∞ in a finite field, with that spectrum's dispersion.", "check_against_measurements": {"summary": "Against measurements on dense films and bulk glasses of oxides and oxynitrides, this method's mean error, and its root-mean-square error in a change, were: density 1% low and 5% (45 cases); Young's modulus 18% low and 21% (29 cases); index 1% high and 3% (34 cases); dielectric constant κ 3% low and 37% (76 cases); Tauc gap 13% low and 23% (31 cases, and 1 with no value). Over amorphous materials of all sorts, they were 1% high and 2% for 50 bond lengths, and 1% high and 13% for 53 coordination numbers. No formation energy or thermal conductivity was compared.", "properties": {"density": {"bar": "met", "least_change_taken_as_resolved": "12%"}, "Young's modulus": {"bar": "missed, with an error in a change of 21% (23% among films), against a bar of 11% and 64% for predicting no change", "least_change_taken_as_resolved": "26%"}, "refractive index": {"bar": "missed, with an error in a change of 4.1% among films, against a bar of 3.5% and 19% for predicting no change", "least_change_taken_as_resolved": "7%"}, "dielectric constant κ": {"bar": "missed, with an error in a change of 37% (45% among films), against a bar of 15% and 90% for predicting no change", "least_change_taken_as_resolved": "57%"}, "mean bond length": {"bar": "missed, with an error in a change of 2.7% among films, against a bar of 2% and 22% for predicting no change", "least_change_taken_as_resolved": "4%"}, "mean coordination number": {"bar": "missed, with an error in a change of 13% (15% among films), against a bar of 10% and 69% for predicting no change", "least_change_taken_as_resolved": "17%"}}}, "atoms_in_the_cell": {"Al": 11, "Ga": 11, "O": 61, "Sn": 14}, "density_g_per_cm3": 5.385, "youngs_modulus_gpa": 132.052, "mean_coordination": 5.111, "mean_bond_length_angstrom": 1.946, "formation_energy_ev_per_atom": -2.24, "static_dielectric_constant": 12.367, "refractive_index": 1.914, "bulk_modulus_gpa": 109.291, "shear_modulus_gpa": 50.843, "electronic_dielectric_constant": 3.548, "hse06_gap_between_levels_at_gamma_ev": 3.114, "failures": [], "structure_from_the_learned_potential": {"cubic_cell_side_angstrom": 10.479, "positions_angstrom": {"Al": [[9.877, 1.581, 7.464], [2.881, 9.433, 5.118], [6.201, 5.41, 9.679], [9.08, 4.161, 8.314], [2.447, 8.345, 0.342], [4.175, 3.327, 5.347], [0.648, 10.367, 1.611], [1.14, 6.037, 9.565], [5.148, 8.041, 3.653], [0.689, 10.053, 8.917], [3.741, 4.917, 7.711]], "Ga": [[1.022, 4.66, 1.88], [5.181, 0.072, 7.385], [4.719, 5.472, 2.206], [9.522, 2.21, 1.898], [8.054, 0.457, 9.862], [10.425, 9.453, 5.867], [4.785, 1.477, 10.259], [3.649, 10.304, 2.26], [3.687, 2.746, 2.094], [2.677, 1.814, 7.409], [10.3, 7.289, 1.758]], "O": [[0.167, 2.478, 5.932], [3.129, 4.47, 2.342], [6.003, 1.493, 6.326], [3.999, 6.75, 3.351], [9.705, 5.576, 1.267], [6.512, 1.402, 9.337], [5.087, 3.859, 6.766], [0.587, 3.617, 3.603], [2.506, 7.781, 5.607], [4.6, 10.288, 0.679], [8.928, 4.907, 6.706], [4.228, 1.355, 8.373], [1.361, 10.256, 4.92], [6.169, 5.792, 0.935], [2.491, 3.493, 8.142], [3.929, 7.442, 0.403], [5.992, 8.531, 2.181], [8.088, 2.562, 4.526], [0.853, 0.523, 10.47], [10.284, 2.924, 8.789], [6.225, 7.514, 4.929], [0.414, 8.595, 7.515], [8.3, 7.404, 2.513], [4.589, 6.699, 7.2], [4.818, 4.573, 9.123], [1.159, 6.343, 2.824], [3.14, 2.226, 0.302], [1.157, 0.848, 7.747], [10.16, 7.807, 5.088], [0.688, 5.466, 5.656], [10.102, 5.748, 8.726], [8.129, 3.396, 1.916], [9.414, 0.209, 8.726], [8.49, 0.867, 1.149], [2.947, 2.028, 5.604], [8.658, 5.47, 4.075], [4.101, 9.485, 3.867], [3.276, 4.825, 5.594], [8.21, 7.403, 6.676], [7.461, 4.32, 9.083], [8.324, 2.557, 7.457], [4.743, 2.756, 3.835], [6.701, 0.67, 3.313], [6.203, 4.766, 3.168], [3.59, 9.808, 6.656], [2.289, 9.131, 9.222], [9.898, 9.097, 1.724], [0.979, 7.39, 0.209], [1.717, 4.77, 0.077], [0.011, 0.971, 2.923], [5.025, 8.986, 8.581], [2.706, 1.332, 2.842], [2.349, 6.274, 8.258], [7.377, 9.35, 0.14], [6.61, 9.613, 6.63], [2.127, 9.348, 1.77], [6.59, 7.065, 9.191], [0.464, 2.993, 1.147], [5.394, 2.476, 1.339], [9.283, 0.346, 6.172], [8.259, 9.439, 4.166]], "Sn": [[7.847, 9.596, 2.172], [6.572, 2.691, 3.038], [1.468, 2.84, 9.892], [7.885, 5.407, 2.138], [10.132, 6.666, 6.916], [2.261, 6.105, 4.503], [7.515, 0.594, 5.259], [6.322, 7.712, 7.249], [3.15, 8.064, 7.713], [1.283, 1.774, 4.352], [5.592, 8.443, 0.057], [6.408, 2.886, 7.886], [8.213, 7.427, 4.595], [9.625, 4.004, 5.08]]}}, "structure_relaxed_by_dft": {"cubic_cell_side_angstrom": 10.451, "positions_angstrom": {"Al": [[9.857, 1.557, 7.443], [2.885, 9.432, 5.111], [6.16, 5.387, 9.632], [9.04, 4.138, 8.299], [2.454, 8.319, 0.369], [4.181, 3.332, 5.337], [0.675, 10.339, 1.646], [1.11, 6.04, 9.545], [5.143, 8.016, 3.669], [0.701, 10.02, 8.923], [3.705, 4.93, 7.681]], "Ga": [[1.021, 4.657, 1.885], [5.172, 0.064, 7.379], [4.675, 5.524, 2.139], [9.491, 2.196, 1.87], [8.041, 0.417, 9.831], [10.42, 9.426, 5.854], [4.773, 1.46, 10.225], [3.686, 10.284, 2.269], [3.673, 2.753, 2.076], [2.663, 1.808, 7.378], [10.266, 7.279, 1.771]], "O": [[0.172, 2.462, 5.921], [3.108, 4.48, 2.319], [5.976, 1.487, 6.279], [3.972, 6.749, 3.365], [9.688, 5.552, 1.264], [6.503, 1.35, 9.286], [5.085, 3.861, 6.769], [0.619, 3.631, 3.61], [2.499, 7.783, 5.594], [4.614, 10.237, 0.669], [8.895, 4.896, 6.694], [4.232, 1.385, 8.343], [1.366, 10.239, 4.893], [6.166, 5.844, 0.898], [2.46, 3.501, 8.098], [3.923, 7.383, 0.44], [5.974, 8.488, 2.186], [8.072, 2.546, 4.49], [0.84, 0.496, 0.02], [10.242, 2.9, 8.777], [6.215, 7.455, 4.937], [0.461, 8.563, 7.511], [8.278, 7.38, 2.504], [4.548, 6.696, 7.174], [4.723, 4.626, 9.132], [1.153, 6.35, 2.826], [3.123, 2.212, 0.289], [1.153, 0.823, 7.721], [10.151, 7.781, 5.068], [0.692, 5.449, 5.658], [10.042, 5.722, 8.727], [8.1, 3.394, 1.883], [9.402, 0.173, 8.693], [8.431, 0.861, 1.145], [2.95, 2.034, 5.574], [8.629, 5.439, 4.057], [4.131, 9.476, 3.893], [3.274, 4.823, 5.595], [8.21, 7.396, 6.672], [7.404, 4.272, 9.049], [8.312, 2.537, 7.413], [4.731, 2.761, 3.816], [6.663, 0.661, 3.29], [6.162, 4.772, 3.113], [3.558, 9.814, 6.662], [2.311, 9.117, 9.23], [9.879, 9.09, 1.763], [0.965, 7.399, 0.206], [1.715, 4.785, 0.077], [0.002, 0.976, 2.932], [5.018, 8.956, 8.57], [2.692, 1.328, 2.823], [2.291, 6.268, 8.216], [7.39, 9.265, 0.136], [6.591, 9.579, 6.598], [2.15, 9.31, 1.806], [6.59, 7.024, 9.123], [0.479, 2.981, 1.145], [5.387, 2.48, 1.308], [9.256, 0.334, 6.151], [8.218, 9.396, 4.16]], "Sn": [[7.824, 9.563, 2.167], [6.552, 2.685, 3.009], [1.473, 2.871, 9.857], [7.856, 5.398, 2.115], [10.117, 6.645, 6.917], [2.253, 6.101, 4.502], [7.492, 0.579, 5.229], [6.301, 7.676, 7.203], [3.105, 8.057, 7.693], [1.286, 1.783, 4.334], [5.599, 8.374, 0.055], [6.396, 2.837, 7.841], [8.212, 7.39, 4.588], [9.599, 3.986, 5.072]]}}, "run_times": ["melt and quench on the learned potential PET-MAD-S 1.6 (with VASP's single points, to correct its pressure), 6 runs (97 to 100 atoms): 1,834 to 3,491 s each on 16 vCPUs (AMD EPYC, Intel Xeon).", "r²SCAN+rVV10 relaxation in VASP, 6 runs (97 to 100 atoms): 470 to 1,840 s each on 16 vCPUs (AMD EPYC, Intel Xeon).", "r²SCAN response to a field in VASP, 4 runs (97 atoms): 855 to 2,217 s each on 16 vCPUs (AMD EPYC, Intel Xeon).", "r²SCAN+rVV10 force constants in VASP, 4 runs (97 atoms): 1,038 to 1,513 s each on 16 vCPUs (AMD EPYC, Intel Xeon).", "r²SCAN+rVV10 elastic constants in VASP, 6 runs (97 to 100 atoms): 1,390 to 3,727 s each on 16 vCPUs (AMD EPYC, Intel Xeon).", "HSE06 levels in VASP, 4 runs (97 atoms): 227 to 609 s each on 16 vCPUs (AMD EPYC, Intel Xeon).", "r²SCAN optical spectrum in VASP, 4 runs (97 atoms): 968 to 2,102 s each on 16 vCPUs (AMD EPYC, Intel Xeon)."]}